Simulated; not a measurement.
{"series": "The B step (close-packed, with a triangular microfacet) on CoSi₂(111)", "what_changes": "the terraces' width", "about": "These values are gathered from the members' own records, and the series may have further members that aren't given here. A pair of members is compared in the methods that have both. The methods disagree on it if two put it in opposite orders, each by more than any stated margin, and it's otherwise too close to tell if one is within that margin. Signs are counted likewise. A percentage is null where the mean size is within the margin. Agreement between methods doesn't show that they're right.", "quantities": [{"quantity": "the step's energy, in meV/Å, with its lowest ending and the chemical potentials midway", "methods_and_checks": ["Single points in VASP on PBEsol's structures, each stretched to the method's own bulk lattice, at 0 K and with no reconstruction. The slabs are about 18 Å thick, with 0.3 eV of smearing. The method missed our check against 13 measured step energies: r²SCAN+rVV10 was within 20% on Cu, Ag, Pt and Pb, but far off on TiN(111) and Nb(110). Its dipoles were 28% and 76% under two measured ones."], "members": [{"member": "4.3 Å, on (110)", "r²SCAN+rVV10": 199.5, "PBEsol": 189.4, "RPBE": 151.8, "LDA": 200.9}, {"member": "7.6 Å, on (331)", "r²SCAN+rVV10": 174.7, "PBEsol": 168.8, "RPBE": 132.1, "LDA": 180.6}, {"member": "10.8 Å, on (221)", "note": "Of the first ending: The thinner slab moves PBEsol's dipole of 0.135 debye by 0.045, so the dipoles are only rough.", "r²SCAN+rVV10": 179.7, "PBEsol": 172.6, "RPBE": 136.0, "LDA": 183.9}, {"member": "14.1 Å, on (553)", "note": "Of the first ending: The thinner slab moves PBEsol's dipole of 0.135 debye by 0.070, so the dipoles are only rough.", "r²SCAN+rVV10": 180.2, "PBEsol": 173.1, "RPBE": 137.0, "LDA": 184.2}], "agreement": {"margin": 3.0, "all methods": {"on_each_member's_sign": {"agree": 4, "disagree": 0}, "on_each_pair's_order": {"agree": 5, "disagree": 0, "too_close_to_tell": 1}}, "PBEsol against r²SCAN+rVV10": {"on_each_member's_sign": {"agree": 4, "disagree": 0}, "on_each_pair's_order": {"agree": 5, "disagree": 0, "too_close_to_tell": 1}, "mean_difference": -7.55, "mean_absolute_difference_as_percent_of_the_mean_size": 4.1, "mean_absolute_difference_in_changes_between_members_as_percent_of_their_mean_size": 16.8}, "RPBE against r²SCAN+rVV10": {"on_each_member's_sign": {"agree": 4, "disagree": 0}, "on_each_pair's_order": {"agree": 5, "disagree": 0, "too_close_to_tell": 1}, "mean_difference": -44.3, "mean_absolute_difference_as_percent_of_the_mean_size": 24.1, "mean_absolute_difference_in_changes_between_members_as_percent_of_their_mean_size": 21.1}, "LDA against r²SCAN+rVV10": {"on_each_member's_sign": {"agree": 4, "disagree": 0}, "on_each_pair's_order": {"agree": 5, "disagree": 0, "too_close_to_tell": 1}, "mean_difference": 3.88, "mean_absolute_difference_as_percent_of_the_mean_size": 2.1, "mean_absolute_difference_in_changes_between_members_as_percent_of_their_mean_size": 18.3}}}, {"quantity": "the step's dipole, in debye for each period, with its lowest ending and the chemical potentials midway", "methods_and_checks": ["Single points in VASP on PBEsol's structures, each stretched to the method's own bulk lattice, at 0 K and with no reconstruction. The slabs are about 18 Å thick, with 0.3 eV of smearing. The method missed our check against 13 measured step energies: r²SCAN+rVV10 was within 20% on Cu, Ag, Pt and Pb, but far off on TiN(111) and Nb(110). Its dipoles were 28% and 76% under two measured ones."], "members": [{"member": "4.3 Å, on (110)", "r²SCAN+rVV10": 0.127, "PBEsol": 0.085, "RPBE": 0.113, "LDA": 0.066}, {"member": "7.6 Å, on (331)", "r²SCAN+rVV10": 0.196, "PBEsol": 0.146, "RPBE": 0.166, "LDA": 0.126}, {"member": "10.8 Å, on (221)", "note": "Of the first ending: The thinner slab moves PBEsol's dipole of 0.135 debye by 0.045, so the dipoles are only rough.", "r²SCAN+rVV10": 0.185, "PBEsol": 0.135, "RPBE": 0.154, "LDA": 0.116}, {"member": "14.1 Å, on (553)", "note": "Of the first ending: The thinner slab moves PBEsol's dipole of 0.135 debye by 0.070, so the dipoles are only rough.", "r²SCAN+rVV10": 0.183, "PBEsol": 0.135, "RPBE": 0.155, "LDA": 0.116}], "agreement": {"margin": 0.02, "all methods": {"on_each_member's_sign": {"agree": 4, "disagree": 0}, "on_each_pair's_order": {"agree": 3, "disagree": 0, "too_close_to_tell": 3}}, "PBEsol against r²SCAN+rVV10": {"on_each_member's_sign": {"agree": 4, "disagree": 0}, "on_each_pair's_order": {"agree": 3, "disagree": 0, "too_close_to_tell": 3}, "mean_difference": -0.0475, "mean_absolute_difference_as_percent_of_the_mean_size": 27.5, "mean_absolute_difference_in_changes_between_members_as_percent_of_their_mean_size": 12.4}, "RPBE against r²SCAN+rVV10": {"on_each_member's_sign": {"agree": 4, "disagree": 0}, "on_each_pair's_order": {"agree": 3, "disagree": 0, "too_close_to_tell": 3}, "mean_difference": -0.0257, "mean_absolute_difference_as_percent_of_the_mean_size": 14.9, "mean_absolute_difference_in_changes_between_members_as_percent_of_their_mean_size": 25.4}, "LDA against r²SCAN+rVV10": {"on_each_member's_sign": {"agree": 4, "disagree": 0}, "on_each_pair's_order": {"agree": 3, "disagree": 0, "too_close_to_tell": 3}, "mean_difference": -0.0668, "mean_absolute_difference_as_percent_of_the_mean_size": 38.6, "mean_absolute_difference_in_changes_between_members_as_percent_of_their_mean_size": 13.9}}}]}